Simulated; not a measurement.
{"formula": "Mg2Pd2Ga3", "space_group": "C2/m", "property": "electron–phonon coupling and superconductivity", "method": {"name": "Harmonic phonons and their coupling to the electrons by linear response in r²SCAN, without spin–orbit coupling, and then the isotropic Eliashberg equations, with an assumed μ* of 0.13, the conventional value (arXiv:cond-mat/9604124), which we take at the phonons' root mean square energy", "program": "dft", "known_error": "In our tests on 39 superconductors it gave 0.3 to 5.5 times the measured transition temperature, and typically 1.3 times, on 20 its λ was typically 1.5 times the value inferred from experiment, and a few metals that hardly superconduct, or don't, got transitions of up to 12 K."}, "notes": ["The mesh of phonons stands for a supercell 12 Å wide. The electrons' smearing of 0.4 eV, with which the phonons were calculated, can hide a weak charge-density wave. For the sums over the Fermi surface, the phonons and their coupling were interpolated onto a much denser mesh.", "A transition temperature of zero means that none was found down to 0.1 K.", "Our own script gets the gap at 0 K, which is Δ and not 2Δ, from the isotropic transition by Mitrović's fit, the coherence length from that gap, and the penetration depth from λ and the plasma energy, as means over directions for a crystal without defects."], "caution": "Some of these results are doubtful; see the notes after them.", "structure": {"cell": {"a": 9.308, "b": 4.095, "c": 6.669, "beta": 110.9}, "sites": [["Mg", "4i", 0.3441, 0, 0.2103], ["Pd", "4i", 0.369, 0, 0.7973], ["Ga", "2a", 0, 0, 0], ["Ga", "4i", 0.1304, 0, 0.4559]], "relaxed_in": "r²SCAN", "starting_structure": "a calculated one from the Alexandria database"}, "values": {"electron_phonon_coupling_lambda": 0.4, "lambda_by_the_element_that_moves": {"Mg": 0.08, "Pd": 0.13, "Ga": 0.19}, "three_lowest_branches_share_of_lambda_percent": 33, "most_strongly_coupled_share_of_the_zone_that_gives_half_of_lambda_percent": 45, "superconducting_temperature_K": 0.25, "superconducting_temperature_at_other_mu_star_K": {"0.10": 0.58, "0.16": 0}, "superconducting_temperature_anisotropic_K": 0.26, "superconducting_temperature_by_mcmillans_formula_K": 0.29, "superconducting_temperature_by_allen_and_dynes_formula_K": 0.29, "superconducting_gap_meV": 0.038, "london_penetration_depth_nm": 42, "coherence_length_nm": 3500, "sommerfeld_coefficient_with_phonon_enhancement_mJ_per_K2_per_mol_of_formula_units": 5.9, "states_of_both_spins_at_fermi_level_per_eV_per_atom": 0.26, "plasma_energy_eV": 5.6, "root_mean_square_fermi_speed_1e6_m_per_s": 0.89, "coupling_weighted_logarithmic_mean_phonon_energy_meV": 13, "coupling_weighted_root_mean_square_phonon_energy_meV": 16, "lambda_times_mean_square_phonon_energy_meV2": 110, "phonon_energy_below_which_half_of_lambda_lies_meV": 13, "highest_phonon_energy_meV": 35}, "ground_state": {"method": "r²SCAN", "program": "dft", "energy_above_hull_meV_per_atom": 0, "magnetic_order": "none"}, "notes_on_the_results": {"notes": ["The anisotropic transition temperature is from equations that let the gap vary over the Fermi surface, and follow the density of states away from the Fermi level. At a quarter of that temperature, the middle 90% of the states at the Fermi level have gaps of 0.033 to 0.049 meV, a spread of 41% of their mean. With a transition under 1 K, that spread is unsure, and isn't among the values.", "With an eighth of the points on the mesh for the Fermi surface, λ comes out within 1%, and the transition within 0.1 K. The full mesh's density of states is within 3% of the converged one. The phonons' own mesh wasn't refined. The phonons were calculated directly at none of the wavevectors that would double the primitive cell, so an instability there could be missed."]}, "run_times": {"this_property": ["r²SCAN single point (7 atoms, 72 k-points): 8 s on 4 vCPUs (Intel Xeon).", "r²SCAN single point (7 atoms, 810 k-points): 9 s on 16 vCPUs (Intel Xeon).", "r²SCAN relaxation (7 atoms, 384 k-points, 4 steps): 11 s on 16 vCPUs (Intel Xeon).", "r²SCAN DFPT electron–phonon coupling with its ground state, Boltzmann resistivity and Eliashberg equations (7 atoms, 405 k-points, 15-point q-mesh, 7,680-point fine k- and q-mesh): 68 min on 60 vCPUs (Intel Xeon).", "Together these used 68 vCPU-hours."]}}